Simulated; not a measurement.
{"formula": "CsPbPSe4", "space_group": "P2_1/m", "property": "orbital make-up of the electronic states", "method": {"name": "r²SCAN+rVV10, with Löwdin's projections of the states", "program": "our DFT code", "known_error": "In our tests on 61 crystals, our DFT code and VASP agreed within 0.05 eV on a centre and 1 point on a share nine times in ten, but another choice of orbitals often changes a share by 10 to 60% of itself, and typically moves a centre by 0.1 eV, or by 0.3 for an early metal's d and 0.7 for a metal's p."}, "notes": ["Our DFT code projects the states on free atoms' orbitals, made orthogonal by Löwdin's method, and our own script averages over energy, so counts and shares are approximate.", "A shell's centre is the mean energy of the middle 80% of its filled states, over all its element's atoms, and its marks are the means around their 10% and 90% points. Its count includes its share of the bonds, so a formally empty shell has one too.", "Energies are from the valence-band top, and states are counted down to −17 eV. A shell may have gaps between its marks, so its centre is a mean and needn't be a level. Weight in a distant band can pull a mark far out, and the centre too.", "The shares of the highest filled and the lowest empty state are means over any states that are degenerate with them. Those within 0.3 eV can differ, since a flatter band nearby can outweigh that state.", "The rest of the states lies in shells that aren't named, such as most elements' outer s, or in no orbital, as between the atoms. Most metals' empty p shells aren't projected on, so their neighbours' counts and shares take in part of that weight.", "The empty d shell of Cs isn't projected on, so the other atoms' shares take in part of that weight.", "These states are calculated without spin–orbit coupling, which would split Cs 5p, Pb 6p and Se 4p.", "The remaining notes are on the crystal's structure and ground state.", "With spin–orbit coupling a gap in r²SCAN+rVV10 is usually too narrow, so it needn't be nearer the real one than the gap without."], "caution": "The crystal's structure or ground state is in some doubt; see the notes after the results.", "structure": {"cell": {"a": 6.726, "b": 7.081, "c": 9.742, "beta": 110.1}, "sites": [["Cs", "2e", 0.2122, 0.25, 0.4244], ["Pb", "2e", 0.2662, 0.25, 0.9605], ["P", "2e", 0.6871, 0.25, 0.8156], ["Se", "2e", 0.8806, 0.25, 0.0507], ["Se", "2e", 0.8837, 0.25, 0.6762], ["Se", "4f", 0.4783, -0.0003, 0.772]], "relaxed_in": "r²SCAN+rVV10", "starting_structure": "a calculated one from the Alexandria database"}, "values": {"filled_shells": {"Cs 5p": {"electrons_per_atom": 6.0, "centre_eV": -7.94, "lower_mark_eV": -8.1, "upper_mark_eV": -7.7}, "Pb 6s": {"electrons_per_atom": 2.0, "centre_eV": -6.82, "lower_mark_eV": -8.6, "upper_mark_eV": -1.3}, "Pb 6p": {"electrons_per_atom": 1.5, "centre_eV": null, "lower_mark_eV": null, "upper_mark_eV": -1.2}, "P 3p": {"electrons_per_atom": 2.9, "centre_eV": null, "lower_mark_eV": null, "upper_mark_eV": -4.1}, "Se 4p": {"electrons_per_atom": 4.6, "centre_eV": -1.91, "lower_mark_eV": -5.6, "upper_mark_eV": -0.3}}, "shares_within_0.3_eV_of_the_valence_band_top_percent": {"Se 4p": 91, "Pb 6s": 5, "Pb 6p": 1, "the rest": 3}, "shares_within_0.3_eV_of_the_conduction_band_bottom_percent": {"Se 4p": 46, "Pb 6p": 16, "P 3p": 3, "the rest": 35}, "shares_of_the_highest_filled_state_percent": {"Se 4p": 88, "Pb 6s": 7, "Pb 6p": 1, "P 3p": 1, "the rest": 3}, "shares_of_the_lowest_empty_state_percent": {"Se 4p": 39, "Pb 6p": 28, "P 3p": 3, "the rest": 30}}, "ground_state": {"method": "r²SCAN+rVV10", "program": "our DFT code", "energy_above_hull_meV_per_atom": 0, "magnetic_order": "none"}, "notes_on_the_results": {"notes": ["Part of Pb 6p lies far down, among the s bands, which pull its lower mark down to −11.6 eV, and can pull its centre too, which comes out at −3.16 eV, so neither is given as a value.", "Part of P 3p lies far down, among the s bands, which pull its lower mark down to −12.7 eV, and can pull its centre too, which comes out at −6.49 eV, so neither is given as a value.", "The highest energy at which Cs 5p holds most of the states is −7.74 eV, and the next band begins 0.10 eV above that.", "The remaining notes are on the crystal's structure and ground state.", "Spin–orbit coupling narrows the gap in r²SCAN+rVV10 little, if at all. In our tests on such compounds of Pb, Bi or Po, that gap was typically 20 to 30% narrower than HSE06's, which may itself be too wide."]}, "run_times": {"this_property": ["Our DFT code, r²SCAN+rVV10 single point with density of states (14 atoms, 48 k-points, 432-point k-mesh for the density of states): 35 s on 16 vCPUs (AMD EPYC)."]}}